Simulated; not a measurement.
{"formula": "Pd8Cu2Sb", "space_group": "C2/m", "property": "electric field gradients and quadrupole couplings", "method": {"name": "r²SCAN", "program": "our DFT code", "known_error": "In our tests on 74 crystals, 83 quadrupole couplings of various elements lay typically 10% from the measured ones, and within 25% four times in five, though small ones can be far off."}, "notes": ["The gradients are for atoms at rest. Vzz is the tensor's principal value of largest size. A coupling is the size of eQVzz/h, for the isotope's tabulated quadrupole moment Q (Stone, IAEA, INDC(NDS)-0833, 2021). A site's number counts its element's sites in the structure's order.", "Spin–orbit coupling is left out, which can move the gradients at and beside Sb. In our tests it moved some heavy elements' by next to nothing, and Bi's in Bi₂Se₃ by over half."], "caution": "Some of these results are doubtful; see the notes after them.", "values": {"sites": {"Pd1": {"Vzz_1e21_V_per_m2": 3.56, "asymmetry": 0.57, "isotope": "105Pd", "quadrupole_coupling_size_MHz": 56.7, "highest_NQR_line_MHz": 16.1}, "Pd2": {"Vzz_1e21_V_per_m2": 3.87, "asymmetry": 0.46, "isotope": "105Pd", "quadrupole_coupling_size_MHz": 61.7, "highest_NQR_line_MHz": 17.8}, "Pd3": {"Vzz_1e21_V_per_m2": -4.8, "asymmetry": 0.34, "isotope": "105Pd", "quadrupole_coupling_size_MHz": 76.6, "highest_NQR_line_MHz": 22.5}, "Pd4": {"Vzz_1e21_V_per_m2": -5.42, "asymmetry": 0.27, "isotope": "105Pd", "quadrupole_coupling_size_MHz": 86.5, "highest_NQR_line_MHz": 25.6}, "Cu": {"Vzz_1e21_V_per_m2": -0.78, "asymmetry": 0.15, "Vzz_axis": "at 40° to its shortest bond (to Pd)", "isotope": "63Cu", "quadrupole_coupling_size_MHz": 4.17, "highest_NQR_line_MHz": 2.09}, "Sb": {"Vzz_1e21_V_per_m2": -6.5, "asymmetry": 0.79, "isotope": "121Sb", "quadrupole_coupling_size_MHz": 85.4, "highest_NQR_line_MHz": 23.4}}}, "structure": {"cell": {"a": 13.815, "b": 4.025, "c": 6.069, "beta": 105.38}, "sites": [["Pd", "4i", 0.0977, 0, 0.4614], ["Pd", "4i", 0.1817, 0, 0.9192], ["Pd", "4i", 0.3535, 0, 0.7965], ["Pd", "4i", 0.4539, 0, 0.2696], ["Cu", "4i", 0.2743, 0, 0.3601], ["Sb", "2a", 0, 0, 0]], "relaxed_in": "r²SCAN", "starting_structure": "a calculated one from the Alexandria database"}, "ground_state": {"method": "r²SCAN", "program": "our DFT code", "energy_above_hull_meV_per_atom": 15, "magnetic_order": "none"}, "notes_on_the_results": {"notes": ["By Löwdin's projections, Cu's d orbitals hold 9.78 electrons, and dxy + dx²−y² − (dxz + dyz)/2 − dz² is 0.00, with z along the axis of Vzz. These counts move charge from anions to cations, so they compare only between sites with like neighbours, and to about 0.03 electron. A positive imbalance makes Vzz more positive, but uneven p orbitals, which aren't counted, often outweigh it.", "The gradient at Pd1, Pd2, Pd3 and Pd4 is what is left of large parts that cancel. In our repeats of gradients over 0.3 × 10²¹ V/m² that passed our other checks, our DFT code's and VASP's sizes differed by over a quarter at 3 of 36 sites of Pd and 12 of 55 of Pt.", "At Pd1, Pd2, Pd3, Pd4 and Sb, a coarser mesh of k-points may change the gradient by up to a quarter, or by 0.04 × 10²¹ V/m² where it is small."]}, "run_times": {"this_property": ["Our DFT code, r²SCAN single point with electric field gradients, 2 runs (11 atoms): 20 s (600 k-points) and 34 s (1,280 k-points) on 16 vCPUs (AMD EPYC).", "Our DFT code, r²SCAN single point (11 atoms, 600 k-points): 22 s on 16 vCPUs (AMD EPYC).", "Together these used 20 vCPU-minutes."]}}